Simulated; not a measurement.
{"formula": "Th6PSe3S2", "space_group": "C2/m", "property": "optical response and colour of a metal", "method": {"name": "r²SCAN+rVV10", "program": "dft", "known_error": "In our tests on 21 metals, its reflectance near 633 nm missed the measured one by 4 percentage points in the median, but by 19 to 28 in copper, TiN and AuAl₂, and in an earlier test by 38 in VN."}, "notes": ["The spectrum is that of independent particles, without local fields or spin–orbit coupling. The free electrons' damping isn't calculated, but taken as 0.1 eV. The transitions between bands are smeared by 0.1 eV, and their lifetimes, which would smooth peaks and dips, are left out.", "A reflectance is a flat surface's at normal incidence, and the colour is that of its mirror reflection in daylight. They and ε are means over polarisations. The film is free-standing and has that mean ε, and the sunlight is AM1.5G. The sphere is far smaller than the wavelength, and a value for a range is a mean over photon energy. The dip is the lowest clear local minimum from 390 to 750 nm, and its place is only rough.", "The lowest plasmon is taken as the first energy at which ε₁ rises through zero with an ε₂ under 2, or under 5 if that zero is sharp. The strongest peak of energy loss can lie far higher. Over 8 eV ε₁ often grazes zero, so the plasmon can be many eV wide, and another zero could have counted. Its energy hasn't been tested against measurement."], "values": {"unscreened_plasma_energy_of_free_electrons_eV": 4.5, "least_unscreened_plasma_energy_over_polarisations_eV": 4.04, "polarisation_of_plasmon_and_onset": "in the direction in which the crystal conducts best", "lowest_plasmon_eV": 13.47, "interband_onset_eV": null, "reflectance_percent": {"450 nm": 25, "550 nm": 63, "633 nm": 73, "650 nm": 75}, "permittivity_at_633_nm": {"ε1": -8.8, "ε2": 5.4}, "dip_in_reflectance": {"wavelength_nm": 410, "reflectance_percent": 15}, "interband_ε2": {"0.5 eV": 49, "0.75 eV": 52, "1 eV": 38, "1.25 eV": 21, "1.5 eV": 11, "2 eV": 5.0, "3 eV": 2.8, "5 eV": 6.4}, "plasmonic_quality_−ε1/ε2_at_633_nm": 1.6, "colour_CIELAB": {"L*": 83, "a*": -3, "b*": 40, "C*": 40}, "sunlight_absorbed_by_an_opaque_piece_percent": 33, "daylight_through_a_10_nm_film_percent": 60, "width_of_hyperbolic_range_eV": 0.0, "absorption_of_a_small_sphere_in_water_um2_per_um3": {"400 to 700 nm": 41, "700 to 1350 nm": 3.9}, "mean_interband_ε2_from_800_to_2500_nm": 34}, "structure": {"cell": {"a": 7.063, "b": 12.299, "c": 7.282, "beta": 109.09}, "sites": [["Th", "4i", 0.2567, 0, 0.7697], ["Th", "8j", 0.2438, 0.1664, 0.2319], ["P", "2a", 0, 0, 0], ["Se", "2d", 0, 0.5, 0.5], ["Se", "4h", 0, 0.1651, 0.5], ["S", "4g", 0, 0.3328, 0]], "relaxed_in": "r²SCAN+rVV10", "starting_structure": "a calculated one from the Alexandria database"}, "ground_state": {"method": "r²SCAN+rVV10", "program": "dft", "energy_above_hull_meV_per_atom": 0, "magnetic_order": "none"}, "notes_on_the_results": {"notes": ["The free electrons' plasma energy is 4.50 eV (4.8 along b, 4.7 at 3° from a and 4.0 nearly perpendicular to the ab plane). The plasmon is given for light polarised in the direction in which the crystal conducts best. That polarisation's ε₁ first rises through zero at 2.76 eV, but with an ε₂ of 3.0 that is too damped to count as a plasmon. With such a loss a zero counts only if its width is under a fifth of its energy, and this one's width is 1.08 eV. The lowest zero that is sharp, or has little loss, is the plasmon at 13.47 eV.", "Up to 8 eV, the mean ε₂ of the transitions between bands has local peaks of 5.4 at 3.5 eV and 9.8 at 5.8 eV. For light polarised in the direction in which the crystal conducts best, the ε₂ of the transitions between bands is already over 1 at 0.3 eV, the lowest energy that is looked at, so no onset is given. A clear window, in which it stays under 1 just above the plasmon, is looked for only where the plasmon lies under 5 eV.", "Between 0.5 and 5 eV, a small sphere of it in water absorbs with its most prominent peak at 2.42 eV, where its cross-section for each volume is 76 μm² per μm³ and ε is −2.9 + 3.2i. The sphere's plasmon needs ε₁ near −3.5 and a small ε₂.", "From 7.18 eV to 7.37 eV, ε₁ is negative for one polarisation and positive for another, and that is the widest of several such stretches. But to count as hyperbolic it has to be larger in size than ε₂ in both, and no such range is 0.05 eV wide. Within that stretch it comes nearest at 7.29 eV, where ε is −0.35 + 6.2i along b and 0.37 + 6.5i at 15° from c."]}, "run_times": {"this_property": ["r²SCAN+rVV10 single point with independent-particle optics (12 atoms, 6×6×6 k-mesh, 226 bands, k·p interpolation between the k-points): 2.9 min on 16 vCPUs (Intel Xeon)."]}}